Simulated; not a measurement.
{"formula": "CaCu2O2", "space_group": "I4_1/amd", "property": "effective masses", "method": {"name": "r²SCAN without spin–orbit coupling or phonons, as the bare bands' conductivity masses, averaged over each edge's carriers at 300 K", "program": "The DFT code and BoltzTraP2 26.3.1", "known_error": "In our tests against HSE06 with spin–orbit coupling, r²SCAN's mean masses were 8% off for the electrons of 12 semiconductors and 13% off for the holes of nine, which were mostly too light."}, "notes": ["A carrier's mass is the harmonic mean over directions.", "The distance to the next band is the least at one k-point, among the states within 0.1 eV of the edge.", "The remaining notes are on the crystal's structure and ground state.", "r²SCAN binds monovalent Cu in oxides too weakly against divalent Cu and the metal, by about 0.1 eV for each Cu atom in our test against measurement. So it makes Cu₂O unstable against CuO and Cu, though the real one is stable.", "r²SCAN puts Cu's and Ag's filled d levels too high, so such a compound's gap is typically 0.8 to 1.5 eV too narrow, and can close."], "values": {"electron_mass_mₑ": 0.27, "electron_masses_by_direction_mₑ": {"in the ab plane": 0.24, "along c": 0.39}, "electron_density_of_states_mass_mₑ": 0.27, "effective_density_of_conduction_states_at_300_K_per_cm3": 3.5e+18, "conduction_bottom_at": "Γ", "distance_to_the_next_conduction_band_eV": 0.32, "hole_mass_mₑ": 1.7, "hole_masses_by_direction_mₑ": {"in the ab plane": 1.3, "along c": 4.5}, "hole_density_of_states_mass_mₑ": 3.1, "effective_density_of_valence_states_at_300_K_per_cm3": 1.4e+20, "valence_top_at": "Γ", "distance_to_the_next_valence_band_eV": 0.0}, "structure": {"origin_choice": 2, "cell": {"a": 5.247, "c": 9.484}, "sites": [["Ca", "4a", 0, 0.75, 0.125], ["Cu", "8d", 0, 0, 0.5], ["O", "8e", 0, 0.25, 0.1141]], "relaxed_in": "r²SCAN", "starting_structure": "a calculated one from the Materials Project"}, "ground_state": {"method": "r²SCAN", "program": "dft", "energy_above_hull_meV_per_atom": 71, "magnetic_order": "none"}, "notes_on_the_results": {"notes": ["Two bands meet at the valence top."]}, "run_times": {"this_property": ["r²SCAN single point with band energies, 5 runs (10 atoms, 75 k-points): from 5 s (bands at 1 k-point) to 10 s (bands at 86 k-points) on 4 vCPUs (AMD EPYC), summing to 40 s.", "r²SCAN single point with band energies, 2 runs (10 atoms, 75 k-points, bands at 320 k-points): 6 to 8 s each on 16 vCPUs (AMD EPYC).", "BoltzTraP2, band interpolation and Boltzmann transport (10 atoms, 5 bands, 269 irreducible k-points): 14 s on 4 vCPUs (Intel Xeon).", "Together these used 7.3 vCPU-minutes."]}}